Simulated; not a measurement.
{"formula": "Ni3V2O8", "space_group": "Cmce", "property": "relaxed structure and ground state", "method": {"name": "r²SCANh", "program": "dft", "in_general": "The crystal is relaxed with density functional theory in a plane-wave PAW code, using r²SCANh, a hybrid of r²SCAN with a tenth of exact exchange, with spin. DFT starts from a learned potential's guess (PET-MAD or PET-OMat) where that lies near the starting structure, and from the starting structure too where the guess goes far. A few collinear magnetic orders are tried wherever a moment survives, and the relaxation keeps the starting symmetry unless such an order lowers it. All this is at 0 K, for perfectly ordered crystals, without zero-point energy, spin–orbit coupling, a Hubbard U or long-range dispersion forces. Here r²SCAN relaxes each crystal first and searches its magnetic orders. r²SCANh then relaxes it again on a coarser k-mesh, and its energy is corrected to the usual mesh by the change that r²SCAN shows between the two. That leaves an error of about 2 meV per atom in an insulator, and up to 20 in a metal. Where both functionals give a crystal no moments and a gap of over 0.15 eV, and r²SCAN shows that the coarser mesh displaces its structure, that is corrected in the same way.", "caveats": ["Elemental Ni's magnetic order and energy are in doubt, since its d orbitals have several states. In our tests in HSE06, a ferromagnet of lower symmetry lay 0.05 eV per atom below the cubic one that was compared."]}, "notes": ["Elemental Ni's magnetic order and energy are in doubt, since its d orbitals have several states. In our tests in HSE06, a ferromagnet of lower symmetry lay 0.05 eV per atom below the cubic one that was compared."], "values": {"volume_Å3_per_atom": 10.53, "density_g_per_cm3": 4.92, "band_gap_eV": 3.42, "least_direct_gap_eV": 3.55, "magnetic_order": "ferrimagnetic", "net_spin_moment_μB_per_formula_unit": 2.0, "largest_atomic_spin_moment_μB": 1.68}, "structure": {"cell": {"a": 5.887, "b": 11.353, "c": 8.194}, "sites": [["Ni", "4a", 0, 0, 0], ["Ni", "8e", 0.25, 0.1301, 0.25], ["V", "8f", 0, 0.1243, 0.6186], ["O", "8f", 0, -0.0007, 0.246], ["O", "8f", 0, 0.2487, 0.2296], ["O", "16g", 0.2339, 0.1186, 0.499]], "relaxed_in": "r²SCANh", "starting_structure": "a measured one from the Crystallography Open Database", "before_relaxation": {"space_group": "Cmce", "cell": {"a": 5.933, "b": 11.385, "c": 8.239}, "sites": [["Ni", "4a", 0, 0, 0], ["Ni", "8e", 0.25, 0.131, 0.25], ["V", "8f", 0, 0.124, 0.62], ["O", "8f", 0, 0.001, 0.241], ["O", "8f", 0, 0.249, 0.233], ["O", "16g", 0.237, 0.121, 0.495]]}}, "measured": ["Measured at an unlisted temperature: a = 5.933 Å, b = 11.385 Å and c = 8.239 Å (Isasi, Journal of Alloys and Compounds 322, 89, 2001; COD 1526438). The relaxed volume is 1.6% smaller. In the measured cell, the relaxed fractional coordinates put every atom within 0.05 Å of its measured place."], "notes_on_the_results": {"notes": ["Relaxed Ni₃V₂O₈: space group Cmce, 26 atoms in the primitive cell, 10.53 Å³ per atom, 4.92 g/cm³", "Neighbours: Ni1 has 6 O (2 at 2.02 and 4 at 2.07 Å) [NiO₆ octahedron, angles 81 to 99°]. Ni2 has 6 O (2 at 2.00, 2 at 2.05 and 2 at 2.09 Å) [NiO₆ octahedron, angles 86 to 95°]. V has 4 O (2 at 1.69, 1 at 1.71 and 1 at 1.79 Å) [VO₄ tetrahedron]. O1 has 1 V at 1.79 Å and 3 Ni (1 at 2.02 and 2 at 2.09 Å). O2 has 1 V at 1.71 Å and 2 Ni at 2.00 Å. O3 has 1 V at 1.69 Å and 2 Ni at 2.05 and 2.07 Å. The shortest Ni–Ni distance is 2.92 Å, Ni–V 3.33 Å and V–V 3.43 Å.", "Formation energy: −2.118 eV per atom, from ferromagnetic fcc Ni (space group Fm-3m), bcc V (space group Im-3m) and O₂ molecules.", "Magnetism: undecided, since the lowest states are too close to rank with confidence. One has opposed spins and no net moment, and the results here are for another, which is ferrimagnetic, with a net moment of 2.00 μB per formula unit (μ₀M = 0.170 T). That doubt is from r²SCAN's search. Spins are opposed in half of the Ni1–Ni2 pairs at 2.92 Å and in all of the Ni2–Ni2 pairs at 2.94 Å. The moments within atomic spheres, whose radii are about 0.4 of each atom's shortest bond and so grow with it, are Ni1 1.68; Ni2 ±1.67; V 0.03; O1 0.04; O3 0.05 and 0.00 μB. r²SCAN searched the magnetic orders from 19 collinear starts, and its best with opposed spins was then relaxed in r²SCANh, as were parallel spins. In r²SCANh it lies 0.3 meV per Ni below them, which is too little to rank them. The order that can't be ranked against this one has a net moment. In r²SCAN itself, the best order with opposed spins lies 2.0 meV per Ni below parallel spins.", "r²SCAN had relaxed the crystal to 10.53 Å³ per atom.", "Band gap (r²SCANh): 3.42 eV, from the top of the valence bands at the zone-boundary point k = (0, 1, 0) in the majority spin to the bottom of the conduction bands at a point near k = (0.01, 0, 0.41) in the other. The least direct gap within one spin is 3.55 eV, at Γ. On this structure r²SCAN's gap is 2.10 eV, and its least direct gap within one spin is 2.17 eV. Here k is in the reciprocal axes of the conventional cell."]}, "run_times": {"this_calculation": ["The learned potential PET-OMat, first guess at the structure, which DFT may not use (26 atoms): 10 s on 4 vCPUs (AMD EPYC).", "r²SCAN single point, 20 runs: from 8 s (26 atoms, 24 k-points, light settings) to 1.7 min (26 atoms, 160 k-points, spin-polarised) on 4 vCPUs, summing to 9.2 min.", "r²SCAN single point (52 atoms, 12 k-points, spin-polarised, light settings): 3 s on one H100 GPU.", "r²SCAN single point, 6 runs (spin-polarised): from 3 s (26 atoms, 24 k-points, light settings) to 24 s (26 atoms, 160 k-points) on 16 vCPUs, summing to 76 s.", "r²SCAN relaxation (26 atoms, 45 k-points, spin-polarised, 6 steps): 68 s on 4 vCPUs (Intel Xeon Platinum 8375C).", "r²SCAN relaxation, 2 runs (26 atoms, 160 k-points, spin-polarised): 36 s (5 steps) and 37 s (4 steps) on 16 vCPUs (AMD EPYC).", "r²SCANh single point, 2 runs (26 atoms, 32 k-points, spin-polarised): 54 s to 1.9 min each on 16 vCPUs (AMD EPYC).", "PBEsol+U single point, 2 runs (26 atoms, 12 k-points, spin-polarised): 14 to 15 s each on 4 vCPUs (Intel Xeon Platinum 8259CL).", "r²SCANh single point, 2 runs (26 atoms, 32 k-points, spin-polarised): 5.0 to 5.5 min each on 16 vCPUs.", "r²SCANh relaxation, 2 runs (26 atoms, 32 k-points, spin-polarised, 5 steps): 2.5 to 4.4 min each on 16 vCPUs (AMD EPYC).", "r²SCAN single point with band energies, 3 runs (26 atoms, 160 k-points, spin-polarised): from 23 s (bands at 24 k-points) to 76 s (bands at 15 k-points) on 16 vCPUs, summing to 2.3 min.", "r²SCANh single point with band energies (26 atoms, 24 k-points, bands at 3 k-points, spin-polarised): 52 s on 16 vCPUs (AMD EPYC).", "Together these used 7.6 vCPU-hours and 3 s of an H100."]}}